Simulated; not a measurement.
{"formula": "K3NaSn3Se8", "space_group": "P4/nbm", "property": "orbital make-up of the electronic states", "method": {"name": "r²SCAN+rVV10, with Löwdin's projections of the states", "program": "our DFT code", "known_error": "In our tests on 61 crystals, our DFT code and VASP agreed within 0.05 eV on a centre and 1 point on a share nine times in ten, but another choice of orbitals often changes a share by 10 to 60% of itself, and typically moves a centre by 0.1 eV, or by 0.3 for an early metal's d and 0.7 for a metal's p."}, "notes": ["Our DFT code projects the states on free atoms' orbitals, made orthogonal by Löwdin's method, and our own script averages over energy, so counts and shares are approximate.", "A shell's centre is the mean energy of the middle 80% of its filled states, over all its element's atoms, and its marks are the means around their 10% and 90% points. Its count includes its share of the bonds, so a formally empty shell has one too.", "Energies are from the valence-band top, and states are counted down to −17 eV. A shell may have gaps between its marks, so its centre is a mean and needn't be a level. Weight in a distant band can pull a mark far out, and the centre too.", "The shares of the highest filled and the lowest empty state are means over any states that are degenerate with them. Those within 0.3 eV can differ, since a flatter band nearby can outweigh that state.", "The rest of the states lies in shells that aren't named, such as most elements' outer s, or in no orbital, as between the atoms. Most metals' empty p shells aren't projected on, so their neighbours' counts and shares take in part of that weight.", "These states are calculated without spin–orbit coupling, which would split Se 4p and Sn 5p.", "The remaining notes are on the crystal's structure and ground state.", "The gap in r²SCAN+rVV10 is typically 20 to 30% too narrow, by our tests."], "structure": {"origin_choice": 2, "cell": {"a": 8.1, "c": 13.712}, "sites": [["K", "2a", 0.25, 0.25, 0], ["K", "4g", 0.25, 0.25, 0.2743], ["Na", "2c", 0.75, 0.25, 0], ["Sn", "2d", 0.75, 0.25, 0.5], ["Sn", "4h", 0.75, 0.25, 0.2445], ["Se", "8m", 0.0671, 0.9329, 0.145], ["Se", "8m", 0.0837, 0.9163, 0.6232]], "relaxed_in": "r²SCAN+rVV10", "starting_structure": "a measured one from the Crystallography Open Database"}, "values": {"filled_shells": {"K 3p": {"electrons_per_atom": 6.0, "centre_eV": -12.99, "lower_mark_eV": -13.3, "upper_mark_eV": -12.6}, "Sn 5s": {"electrons_per_atom": 1.3, "centre_eV": -7.47, "lower_mark_eV": -13.1, "upper_mark_eV": -5.5}, "Sn 5p": {"electrons_per_atom": 2.1, "centre_eV": null, "lower_mark_eV": null, "upper_mark_eV": -1.7}, "Se 4p": {"electrons_per_atom": 4.7, "centre_eV": -1.58, "lower_mark_eV": -4.3, "upper_mark_eV": -0.3}}, "shares_within_0.3_eV_of_the_valence_band_top_percent": {"Se 4p": 96, "Sn 5p": 1, "the rest": 2}, "shares_within_0.3_eV_of_the_conduction_band_bottom_percent": {"Se 4p": 55, "Sn 5s": 30, "Sn 5p": 5, "the rest": 10}, "shares_of_the_highest_filled_state_percent": {"Se 4p": 98, "the rest": 2}, "shares_of_the_lowest_empty_state_percent": {"Se 4p": 48, "Sn 5s": 21, "Sn 5p": 1, "the rest": 29}}, "ground_state": {"method": "r²SCAN+rVV10", "program": "our DFT code", "energy_above_hull_meV_per_atom": 0, "magnetic_order": "none"}, "notes_on_the_results": {"notes": ["Part of Sn 5p lies far down, among the s bands, which pull its lower mark down to −12.4 eV, and can pull its centre too, which comes out at −4.69 eV, so neither is given as a value.", "The highest energy at which K 3p holds most of the states is −12.50 eV, and the next band begins 0.10 eV above that."]}, "run_times": {"this_property": ["Our DFT code, r²SCAN+rVV10 single point with density of states (30 atoms, 3×3×3 k-mesh, 196-point k-mesh for the density of states): 57 s on 16 vCPUs (AMD EPYC)."]}}